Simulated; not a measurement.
{"formula": "LiZnInCl6", "space_group": "P-31c", "property": "Bader charges", "method": {"name": "r²SCAN, with Bader's analysis of the density", "program": "our DFT code", "known_error": "In our tests on over 100 crystals, our DFT code's and VASP's mean charges of an element differed by 0.01 e in the median, and by about 0.3 e at most, in perchlorates, where our DFT code's match a calculation with all the electrons."}, "notes": ["A Bader charge is not an oxidation state: in a salt it's usually smaller, and in an alloy it also counts how the atoms share the space.", "Our own script averages the atoms' charges, and gives any maximum of the density on a bond between two like atoms of a non-metal or metalloid to those atoms.", "The remaining notes are on the crystal's structure and ground state.", "The gap of a halide in r²SCAN is typically 25 to 35% too narrow, by our tests."], "values": {"mean_charges_e": {"Li": 0.93, "Zn": 1.24, "In": 1.76, "Cl": -0.65}, "mean_basin_volumes_Å3": {"Li": 4.1, "Zn": 10.3, "In": 13.5, "Cl": 28.9}}, "structure": {"cell": {"a": 6.303, "c": 11.689}, "sites": [["Li", "2b", 0, 0, 0], ["Zn", "2c", "1/3", "2/3", 0.25], ["In", "2d", "2/3", "1/3", 0.25], ["Cl", "12i", 0.0081, 0.3511, 0.1294]], "relaxed_in": "r²SCAN", "starting_structure": "a calculated one from the Alexandria database"}, "ground_state": {"method": "r²SCAN", "program": "our DFT code", "energy_above_hull_meV_per_atom": 31, "magnetic_order": "none"}, "run_times": {"this_property": ["Our DFT code, r²SCAN single point with Bader charges (18 atoms, 144 k-points): 15 s on 4 vCPUs (AMD EPYC)."]}}